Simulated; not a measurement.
{"formula": "CoZr2S4", "space_group": "Cm", "property": "electric field gradients and quadrupole couplings", "method": {"name": "r²SCAN", "program": "dft", "known_error": "In our tests on 74 crystals, none a known magnet or with a U, 83 quadrupole couplings lay typically 10% from the measured ones, but small ones can be far off, and in four salts with nearly degenerate d orbitals Fe's Mössbauer splittings were mostly 1.6 to 3 times too large."}, "notes": ["The gradients are for atoms at rest. Vzz is the tensor's principal value of largest size. A coupling is the size of eQVzz/h, for the isotope's tabulated quadrupole moment Q (Stone, IAEA, INDC(NDS)-0833, 2021). A site's number counts its element's sites in the structure's order.", "The remaining notes are on the crystal's structure and ground state.", "r²SCAN's large moments can open a gap in a chalcogenide or pnictide of Fe, Co or Ni that is really a metal, as FeSe is, though a real gap may also be over twice as wide.", "r²SCAN can choose the wrong magnetic order, or give one to a crystal that really has none.", "r²SCAN puts the magnetic metals Cr, Fe and Co too low in energy beside many of their compounds, so this crystal's energy above the hull may be too high."], "caution": "The crystal's structure or ground state is in some doubt; see the notes after the results.", "values": {"sites": {"Co": {"Vzz_1e21_V_per_m2": 4.75, "asymmetry": 0.67, "isotope": "59Co", "quadrupole_coupling_size_MHz": 48.2, "highest_NQR_line_MHz": 9.84}, "Zr1": {"Vzz_1e21_V_per_m2": 2.94, "asymmetry": 0.35, "isotope": "91Zr", "quadrupole_coupling_size_MHz": 12.5, "highest_NQR_line_MHz": 3.66}, "Zr2": {"Vzz_1e21_V_per_m2": -2.31, "asymmetry": 0.16, "isotope": "91Zr", "quadrupole_coupling_size_MHz": 9.84, "highest_NQR_line_MHz": 2.94}, "S1": {"Vzz_1e21_V_per_m2": 3.9, "asymmetry": 0.32, "isotope": "33S", "quadrupole_coupling_size_MHz": 6.54, "highest_NQR_line_MHz": 3.33}, "S2": {"Vzz_1e21_V_per_m2": -1.11, "asymmetry": 0.5, "isotope": "33S", "quadrupole_coupling_size_MHz": 1.86, "highest_NQR_line_MHz": 0.966}, "S3": {"Vzz_1e21_V_per_m2": -3.48, "asymmetry": 0.5, "isotope": "33S", "quadrupole_coupling_size_MHz": 5.84, "highest_NQR_line_MHz": 3.04}, "S4": {"Vzz_1e21_V_per_m2": 2.72, "asymmetry": 0.19, "isotope": "33S", "quadrupole_coupling_size_MHz": 4.56, "highest_NQR_line_MHz": 2.3}}}, "structure": {"cell": {"a": 13.263, "b": 3.669, "c": 6.32, "beta": 117.77}, "sites": [["Co", "2a", 0, 0, 0], ["Zr", "2a", 0.1778, 0, 0.4995], ["Zr", "2a", 0.6751, 0, 0.0109], ["S", "2a", 0.0517, 0, 0.7096], ["S", "2a", 0.3036, 0, 0.2956], ["S", "2a", 0.5441, 0, 0.2108], ["S", "2a", 0.8033, 0, 0.7916]], "relaxed_in": "r²SCAN", "starting_structure": "a calculated one from the Materials Project"}, "ground_state": {"method": "r²SCAN", "program": "dft", "energy_above_hull_meV_per_atom": 43, "magnetic_order": "ferromagnetic", "kind_of_order_is_decided_in_this_method": false}, "notes_on_the_results": {"notes": ["By Löwdin's projections, Co's d orbitals hold 7.77 electrons, and dxy + dx²−y² − (dxz + dyz)/2 − dz² is +0.16, with z along the axis of Vzz. These counts move charge from anions to cations, so they compare only between sites with like neighbours, and to about 0.03 electron. A positive imbalance makes Vzz more positive, but uneven p orbitals, which aren't counted, often outweigh it.", "The gradients are those of the magnetic state, whose order, uneven filling of the orbitals or slight distortion can give a site a gradient or an asymmetry that the structure's symmetry forbids. Where it makes a site's atoms differ, the largest is given. Vzz runs from +2.14 to +4.75 at Co, from +2.60 to +2.94 at Zr1, from −2.31 to −1.96 at Zr2, from +2.16 to +3.90 at S1, from −1.11 to −0.94 at S2, from −3.48 to −2.45 at S3 and from +2.49 to +2.72 at S4. An NQR line leaves out the hyperfine field of that order, which would split it.", "The remaining notes are on the crystal's structure and ground state.", "The magnetic order is undecided, since an order that lay near or below parallel spins in rougher runs has no final run on this structure.", "A distortion to a lower symmetry strains the crystal by up to 0.3% and shifts atoms by up to 0.07 Å, which is averaged out in the structure that is given."]}, "run_times": {"this_property": ["r²SCAN single point with electric field gradients (28 atoms, 96 k-points, spin-polarised): 3.2 min on 16 vCPUs (AMD EPYC).", "r²SCAN single point (28 atoms, 96 k-points, spin-polarised): 5.3 min on 16 vCPUs (AMD EPYC).", "Together these used 2.3 vCPU-hours."]}}